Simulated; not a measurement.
{"formula": "C10H18Cl2O2", "space_group": "P2_1", "property": "effective masses", "method": {"name": "r²SCAN+rVV10 without spin–orbit coupling or phonons, as the bare bands' conductivity masses, averaged over each edge's carriers at 300 K", "program": "The DFT code and BoltzTraP2 26.3.1"}, "notes": ["A carrier's mass is the harmonic mean over directions.", "The distance to the next band is the least at one k-point, among the states within 0.1 eV of the edge.", "Values are capped at 50 mₑ. A heavier mass is only rough, and the interpolation's noise can make it far too light.", "Coordinates of k are in the reciprocal axes of the conventional cell.", "The remaining notes are on the crystal's structure and ground state.", "In a crystal of molecules, the gap in r²SCAN+rVV10 was typically 35 to 45% narrower than by G₀W₀ in our tests."], "structure": {"cell": {"a": 7.584, "b": 7.839, "c": 9.222, "beta": 93.8}, "sites": [["C", "2a", 0.0249, 0, 0.2263], ["C", "2a", 0.0819, 0.9115, 0.3678], ["C", "2a", 0.0983, 0.306, 0.3044], ["C", "2a", 0.1324, 0.1622, 0.1979], ["C", "2a", 0.1725, 0.5398, 0.7793], ["C", "2a", 0.1907, 0.4714, 0.2679], ["C", "2a", 0.3311, 0.1312, 0.1957], ["C", "2a", 0.3912, 0.4429, 0.2553], ["C", "2a", 0.424, 0.2947, 0.1543], ["C", "2a", 0.4782, 0.6073, 0.2109], ["H", "2a", 0.0036, 0.3015, 0.6178], ["H", "2a", -0.0077, 0.4241, 0.9787], ["H", "2a", 0.0968, 0.659, 0.1366], ["H", "2a", 0.0423, 0.8348, 0.6942], ["H", "2a", 0.0859, 0.2036, 0.0882], ["H", "2a", 0.072, 0.9961, 0.4609], ["H", "2a", 0.1451, 0.2674, 0.4141], ["H", "2a", 0.1739, 0.5654, 0.3538], ["H", "2a", 0.2183, 0.8677, 0.368], ["H", "2a", 0.2075, 0.6139, 0.6851], ["H", "2a", 0.2115, 0.6119, 0.8776], ["H", "2a", 0.2471, 0.4208, 0.7804], ["H", "2a", 0.3567, 0.031, 0.1175], ["H", "2a", 0.3732, 0.3354, 0.0454], ["H", "2a", 0.3857, 0.0891, 0.3026], ["H", "2a", 0.4216, 0.6469, 0.1044], ["H", "2a", 0.4615, 0.7081, 0.2902], ["H", "2a", 0.434, 0.7757, 0.8491], ["O", "2a", 0.0581, 0.878, 0.1134], ["O", "2a", 0.1143, 0.5346, 0.133], ["Cl", "2a", 0.2884, 0.0839, 0.805], ["Cl", "2a", 0.4829, 0.3922, 0.4392]], "relaxed_in": "r²SCAN+rVV10", "starting_structure": "a measured one from the Crystallography Open Database"}, "values": {"electron_mass_mₑ": 3.7, "electron_masses_by_direction_mₑ": {"along a": 1.9, "along b": 3.4, "normal to the ab plane": "over 50"}, "electron_density_of_states_mass_mₑ": 4.5, "effective_density_of_conduction_states_at_300_K_per_cm3": 2.4e+20, "conduction_bottom_at": "zone-boundary point k = (0.5, 0, −0.5)", "distance_to_the_next_conduction_band_eV": 0.16, "hole_mass_mₑ": 8.6, "hole_masses_by_direction_mₑ": {"along b": 4.6, "at 2° from a": 8.1, "at 2° from the normal to the ab plane": "over 50"}, "hole_density_of_states_mass_mₑ": 8.3, "effective_density_of_valence_states_at_300_K_per_cm3": 6e+20, "valence_top_at": "Γ", "distance_to_the_next_valence_band_eV": 0.0}, "ground_state": {"method": "r²SCAN+rVV10", "program": "dft", "energy_above_hull_meV_per_atom": 111, "magnetic_order": "none"}, "notes_on_the_results": {"notes": ["Electrons, whose edge lies at the zone-boundary point k = (0.5, 0, −0.5): 1.94 mₑ along a, 3.41 along b and 99 normal to the ab plane, with a harmonic mean of 3.66. Their density-of-states mass, with all bands and valleys, is 4.49 mₑ. At the edge's own wavevector, the next band lies 0.41 eV higher. Among the states within 0.1 eV of the edge, that vertical distance falls to about 0.16 eV.", "Holes, whose edge lies at Γ: 4.59 mₑ along b, 8.13 at 2° from a and 160 at 2° from the normal to the ab plane, with a harmonic mean of 8.65. Their density-of-states mass, with all bands and valleys, is 8.31 mₑ. At the edge's own wavevector, the next band lies 0.03 eV lower. Among the states within 0.1 eV of the edge, that vertical distance falls to zero.", "The remaining notes are on the crystal's structure and ground state.", "Its volume ends 8% smaller than in the measured structure from which it began. The calculation leaves out thermal and zero-point expansion."], "on_the_method": {"known_error": "We have no test on crystals of molecules or on bands as narrow as its electrons' and holes', whose masses depend strongly on the functional, and whose real carriers often hop as small polarons."}}, "run_times": {"this_property": ["r²SCAN+rVV10 single point with band energies, 5 runs (64 atoms, 3×3×3 k-mesh): from 32 s (bands at 39 k-points) to 2.3 min (bands at 320 k-points) on 16 vCPUs, summing to 7.0 min.", "BoltzTraP2, band interpolation and Boltzmann transport (64 atoms, 6 bands, 384 irreducible k-points): 4 s on 4 vCPUs (AMD EPYC).", "Together these used 1.9 vCPU-hours."]}}